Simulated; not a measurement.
{"material": "amorphous SiO₂/largely crystalline HfO₂ with an oxide layer of 50% Al and 50% Lu", "family": "dipole layers between amorphous silica and largely crystalline hafnia", "design": {"dopant": "Al", "codopant": "Lu", "share": 50}, "added_cations_1e14_per_cm2": {"Al": 3.63, "Lu": 3.63}, "method": "Learned potentials made this structure. NEP89 quenched the two films, and PET-MAD relaxed them, and then, with every mass set to 25 u, melted the middle of the stack at 5000 K, held it at 3200 K for 4.5 ps, cooled it to 1400 K in 9 ps and then to 100 K, and relaxed it. r²SCAN at 500 eV (PAW, Γ point, dipole correction) then relaxed it for up to 12 steps, towards 0.12 eV/Å. Atoms tagged 0 stayed where the potentials put them, and those tagged 2 moved as one body. The undoped stacks' and crystalline oxides' values were calculated beforehand in the DFT code, with the same PAW files. A threshold shift is the vacuum step of a blank, which is the same stack with a layer of HfO₂, less this stack's.", "check_against_measurements": "This method missed its check: for six elements, differences between mean shifts were 0.32 V off, where 0.25 was allowed and predicting no change gives 0.44. That supports a large change's direction, and not its size. The other quantities are unchecked. Measured with Al alone, in other stacks: +40 mV for each 10¹⁴/cm² (Suarez-Segovia et al., IEEE Electron Device Letters), and +0.12 V for 0.56 nm of its oxide (Zheng et al., IEEE Transactions on Electron Devices, 2022). No measured shift was compared for Lu.", "limits": "There is no silicon channel, gate metal or fixed charge, and the layer was put at the interface by hand. The potentials have no explicit long-range electrostatics. PET-MAD's energies favour large dipoles more than r²SCAN's do, so it probably exaggerates differences between layers. The slab's free faces can set its gap. The melt's height is fixed by an assumed volume for each oxide, which the added thickness mostly repeats.", "note": "This is one small glass. Its step scatters from glass to glass by 0.6 to 1.2 V, depending on the layer, so only the mean of many is a prediction. A state's shares are as the DFT code divides it among the atoms, and another division would give other shares.", "zero_of_the_shifts": "The blank only adds HfO₂ to HfO₂, which should shift nothing, yet its vacuum step lies 0.26 ± 0.05 V from that of the stack with no layer, for an unknown cause. So the zero of these shifts is unsure by about that much, and those from the blank were mostly more negative than the measured ones. This layer's mean shift is negative from the blank and positive from the stack with no layer, so the calculation doesn't show which way it moves a threshold.", "threshold_shift_of_all_cells_V": {"mean": -0.135, "standard_error": 0.084, "cells": 128, "mean_from_the_stack_with_no_layer": 0.13}, "r2SCAN": {"vacuum_step_hafnia_less_silica_eV": 1.078, "slab_gap_eV": 2.971, "highest_filled_state_shares": {"O": 0.96, "Si": 0.0, "Hf": 0.04, "Al": 0.0, "Lu": 0.0}, "lowest_empty_state_shares": {"O": 0.68, "Si": 0.28, "Hf": 0.02, "Al": 0.01, "Lu": 0.02}, "threshold_shift_V": -2.085, "largest_force_left_eV_per_angstrom": 0.113, "dopants": {"Al": {"effective_coordination_number": 4.04, "oxygen_bond_angstrom": 1.787, "share_of_its_oxygens_on_Si": 0.38, "share_of_its_oxygens_on_Hf": 0.46}, "Lu": {"effective_coordination_number": 5.66, "oxygen_bond_angstrom": 2.242, "share_of_its_oxygens_on_Si": 0.26, "share_of_its_oxygens_on_Hf": 0.68}}, "Si_O_Si_bridges": 44, "oxygens_on_one_Si": 8, "O_O_bonds": 0}, "structure_from_the_learned_potentials": {"cell_angstrom": [10.5, 10.5, 29.0], "elements": "O Si O Si O O O O O O Si O Si O O O O Si O Si O O O Si O O Si O O O O Si Si Si O O Si O Si O O O O O O O Si Si Si O Si O Si Si O Si O O O O Si O Si Si O O O O O O Si O O Hf O O Hf Hf Hf Hf O Hf O O Hf O Hf Hf Hf Hf O Hf O O O Hf O O Hf Hf O O O O O O O O O O O Hf Hf O O O O O Hf O Hf Hf O Hf Hf O O O Hf O O O O O O O Hf O O O O O O O O O O Al O Lu O O O Lu Al O Lu Al O O Al Lu O O", "tags": "01110011101001001010010001100110000011100011000111010000011110111111101121121222211212222111122112211222212212121121222121121112222112111112121111111111111111111111", "positions_angstrom": [[3.092, 1.121, 7.674], [10.449, 8.91, 11.417], [5.333, 5.509, 9.972], [5.65, 9.294, 11.006], [2.183, 6.984, 5.883], [3.866, 6.94, 7.924], [1.748, 2.225, 9.676], [10.075, 8.321, 9.93], [4.287, 1.971, 10.108], [9.058, 6.115, 8.592], [2.637, 9.879, 10.885], [5.565, 9.463, 7.516], [1.804, 0.98, 8.64], [0.112, 5.864, 10.597], [3.583, 2.873, 5.86], [0.832, 9.074, 6.522], [9.483, 2.144, 10.281], [8.568, 6.41, 7.082], [1.923, 10.114, 9.468], [7.041, 9.083, 8.078], [3.903, 4.361, 8.157], [10.071, 7.705, 12.448], [1.005, 6.893, 8.195], [4.42, 4.039, 6.643], [9.868, 6.897, 6.193], [6.64, 5.648, 12.324], [5.698, 1.84, 10.878], [9.535, 0.22, 5.514], [8.294, 2.97, 8.143], [2.75, 0.82, 11.706], [4.073, 9.211, 10.581], [8.001, 0.454, 6.046], [0.483, 0.132, 6.248], [3.167, 1.306, 6.069], [6.786, 10.088, 5.308], [8.024, 4.979, 6.459], [2.844, 5.256, 11.696], [5.735, 3.276, 11.67], [7.847, 2.43, 14.017], [7.524, 7.674, 7.324], [7.779, 2.079, 5.868], [0.487, 0.898, 7.695], [6.694, 9.037, 9.75], [7.648, 4.039, 14.548], [7.997, 10.326, 7.576], [5.934, 3.531, 6.85], [3.774, 6.914, 6.279], [8.141, 2.811, 9.699], [2.861, 2.24, 10.836], [1.572, 8.982, 11.691], [7.532, 3.424, 6.792], [4.024, 5.799, 12.638], [3.947, 5.738, 9.03], [5.308, 9.598, 5.919], [4.627, 8.132, 5.568], [0.841, 7.464, 6.671], [4.285, 0.281, 5.502], [6.922, 1.746, 9.87], [5.734, 8.402, 12.354], [0.445, 2.067, 12.476], [9.645, 1.493, 11.755], [4.343, 5.45, 5.815], [10.328, 6.81, 9.325], [6.292, 4.699, 11.03], [7.687, 4.24, 10.344], [1.558, 5.732, 12.635], [2.808, 3.615, 11.673], [2.817, 5.849, 10.189], [9.723, 10.344, 11.659], [1.712, 0.873, 5.437], [0.01, 6.145, 12.194], [5.732, 0.374, 11.681], [3.76, 3.023, 21.685], [6.536, 10.082, 19.671], [7.045, 5.319, 17.151], [8.961, 8.269, 23.639], [1.739, 9.965, 19.139], [10.257, 3.018, 23.268], [2.346, 8.27, 22.167], [5.009, 3.018, 23.269], [6.481, 10.018, 21.877], [1.429, 1.832, 14.164], [7.459, 8.284, 19.862], [9.01, 6.517, 21.682], [1.771, 9.105, 15.812], [8.96, 1.271, 23.639], [10.257, 6.518, 23.267], [10.259, 10.017, 23.268], [7.594, 1.268, 22.164], [3.176, 6.516, 19.24], [2.588, 4.756, 20.096], [8.531, 2.946, 19.449], [3.402, 1.555, 14.31], [9.009, 10.017, 21.682], [3.712, 8.271, 23.643], [5.194, 6.2, 16.726], [2.158, 1.249, 20.005], [3.711, 4.775, 23.643], [2.345, 4.771, 22.168], [7.244, 6.371, 18.971], [2.594, 10.147, 17.35], [0.902, 4.768, 23.69], [3.711, 1.272, 23.642], [8.961, 4.77, 23.64], [1.232, 6.52, 21.878], [3.575, 9.345, 14.998], [9.011, 3.019, 21.681], [6.154, 8.268, 23.687], [4.689, 6.792, 14.824], [6.483, 3.018, 21.879], [4.335, 4.491, 15.988], [5.009, 10.018, 23.268], [1.806, 3.1, 19.316], [6.441, 7.805, 17.077], [6.153, 1.268, 23.69], [1.764, 5.663, 17.978], [1.232, 3.019, 21.88], [1.232, 10.02, 21.879], [7.596, 4.768, 22.164], [6.444, 9.677, 15.248], [2.344, 1.27, 22.168], [0.276, 6.411, 17.017], [8.988, 8.648, 16.14], [7.594, 8.269, 22.164], [3.767, 2.604, 16.092], [7.591, 10.209, 17.962], [7.929, 2.827, 17.496], [3.76, 10.02, 21.684], [5.008, 6.518, 23.268], [6.481, 6.518, 21.877], [3.761, 6.521, 21.683], [10.32, 10.294, 19.015], [2.339, 8.208, 19.958], [0.903, 8.269, 23.691], [8.884, 1.853, 15.086], [9.159, 6.878, 18.354], [9.211, 8.918, 18.112], [7.7, 4.694, 19.932], [2.646, 2.657, 17.635], [0.903, 1.268, 23.692], [5.11, 1.172, 16.534], [6.153, 4.767, 23.69], [5.183, 6.08, 18.896], [0.698, 8.422, 17.543], [0.894, 0.145, 14.968], [9.686, 5.015, 16.187], [3.677, 7.411, 17.351], [5.529, 6.858, 13.266], [6.404, 1.775, 14.28], [7.286, 1.009, 16.328], [1.976, 3.543, 15.012], [9.472, 5.248, 12.959], [1.403, 7.054, 15.361], [5.012, 0.12, 13.989], [8.196, 4.2, 16.385], [7.439, 1.363, 20.052], [2.786, 5.588, 14.688], [7.394, 8.233, 15.6], [7.23, 6.966, 14.339], [4.805, 9.861, 18.996], [7.93, 5.538, 13.621], [4.694, 9.427, 16.958], [8.31, 2.082, 12.499], [10.394, 3.2, 19.043]]}, "structure_after_r2SCAN": {"cell_angstrom": [10.5, 10.5, 29.0], "elements": "O Si O Si O O O O O O Si O Si O O O O Si O Si O O O Si O O Si O O O O Si Si Si O O Si O Si O O O O O O O Si Si Si O Si O Si Si O Si O O O O Si O Si Si O O O O O O Si O O Hf O O Hf Hf Hf Hf O Hf O O Hf O Hf Hf Hf Hf O Hf O O O Hf O O Hf Hf O O O O O O O O O O O Hf Hf O O O O O Hf O Hf Hf O Hf Hf O O O Hf O O O O O O O Hf O O O O O O O O O O Al O Lu O O O Lu Al O Lu Al O O Al Lu O O", "tags": "01110011101001001010010001100110000011100011000111010000011110111111101121121222211212222111122112211222212212121121222121121112222112111112121111111111111111111111", "positions_angstrom": [[3.092, 1.121, 7.674], [10.497, 8.844, 11.425], [5.355, 5.468, 9.952], [5.674, 9.228, 11.002], [2.183, 6.984, 5.883], [3.866, 6.94, 7.924], [1.771, 2.21, 9.681], [10.079, 8.281, 9.94], [4.327, 1.925, 10.059], [9.058, 6.115, 8.592], [2.681, 9.828, 10.835], [5.565, 9.463, 7.516], [1.804, 0.98, 8.64], [0.138, 5.818, 10.584], [3.583, 2.873, 5.86], [0.832, 9.074, 6.522], [9.536, 2.082, 10.265], [8.568, 6.41, 7.082], [1.954, 10.089, 9.423], [7.041, 9.083, 8.078], [3.903, 4.361, 8.157], [10.145, 7.632, 12.453], [1.005, 6.893, 8.195], [4.42, 4.039, 6.643], [9.868, 6.897, 6.193], [6.702, 5.533, 12.308], [5.724, 1.766, 10.852], [9.535, 0.22, 5.514], [8.294, 2.97, 8.143], [2.81, 0.756, 11.644], [4.108, 9.133, 10.54], [8.001, 0.454, 6.046], [0.483, 0.132, 6.248], [3.167, 1.306, 6.069], [6.786, 10.088, 5.308], [8.024, 4.979, 6.459], [2.909, 5.212, 11.698], [5.76, 3.199, 11.643], [7.923, 2.281, 13.997], [7.524, 7.674, 7.324], [7.779, 2.079, 5.868], [0.487, 0.898, 7.695], [6.718, 9.0, 9.728], [7.755, 3.874, 14.533], [7.997, 10.326, 7.576], [5.934, 3.531, 6.85], [3.774, 6.914, 6.279], [8.178, 2.743, 9.702], [2.911, 2.19, 10.825], [1.625, 8.914, 11.634], [7.532, 3.424, 6.792], [4.108, 5.729, 12.618], [3.947, 5.738, 9.03], [5.308, 9.598, 5.919], [4.627, 8.132, 5.568], [0.841, 7.464, 6.671], [4.285, 0.281, 5.502], [6.961, 1.672, 9.851], [5.786, 8.299, 12.313], [0.524, 1.95, 12.509], [9.721, 1.427, 11.747], [4.343, 5.45, 5.815], [10.338, 6.78, 9.336], [6.308, 4.626, 11.008], [7.711, 4.171, 10.331], [1.624, 5.672, 12.619], [2.875, 3.573, 11.642], [2.839, 5.837, 10.196], [9.777, 10.278, 11.657], [1.712, 0.873, 5.437], [0.078, 6.07, 12.193], [5.748, 0.302, 11.648], [4.017, 2.631, 21.646], [6.705, 9.737, 19.651], [7.256, 5.026, 17.159], [9.218, 7.878, 23.601], [1.854, 9.569, 19.159], [10.515, 2.626, 23.229], [2.603, 7.879, 22.128], [5.267, 2.627, 23.23], [6.738, 9.627, 21.838], [1.342, 1.728, 14.312], [7.659, 7.945, 19.81], [9.267, 6.126, 21.643], [1.82, 8.884, 15.826], [9.218, 0.88, 23.6], [10.514, 6.126, 23.228], [10.516, 9.626, 23.23], [7.852, 0.877, 22.125], [3.387, 6.139, 19.232], [2.815, 4.366, 20.045], [8.757, 2.556, 19.434], [3.321, 1.34, 14.314], [9.267, 9.626, 21.643], [3.969, 7.88, 23.604], [5.422, 5.908, 16.727], [2.374, 0.843, 19.967], [3.968, 4.383, 23.605], [2.602, 4.38, 22.129], [7.461, 6.002, 19.016], [2.72, 9.794, 17.376], [1.159, 4.377, 23.651], [3.968, 0.88, 23.603], [9.218, 4.378, 23.601], [1.49, 6.129, 21.84], [3.623, 9.097, 14.982], [9.268, 2.627, 21.642], [6.411, 7.876, 23.649], [4.874, 6.564, 14.831], [6.74, 2.626, 21.84], [4.52, 4.237, 15.955], [5.266, 9.626, 23.23], [2.01, 2.696, 19.332], [6.614, 7.543, 16.997], [6.41, 0.876, 23.651], [1.949, 5.362, 17.951], [1.489, 2.627, 21.841], [1.489, 9.629, 21.841], [7.853, 4.377, 22.125], [6.562, 9.453, 15.194], [2.602, 0.878, 22.129], [0.452, 6.1, 17.024], [9.151, 8.447, 16.091], [7.852, 7.877, 22.126], [3.856, 2.39, 16.04], [7.717, 9.922, 17.907], [8.092, 2.517, 17.477], [4.017, 9.628, 21.645], [5.266, 6.126, 23.229], [6.738, 6.126, 21.838], [4.018, 6.13, 21.645], [10.445, 9.974, 19.012], [2.541, 7.822, 19.929], [1.16, 7.877, 23.653], [9.001, 1.688, 15.025], [9.318, 6.562, 18.297], [9.333, 8.62, 18.086], [7.955, 4.314, 19.906], [2.785, 2.315, 17.599], [1.16, 0.876, 23.653], [5.171, 0.869, 16.343], [6.41, 4.376, 23.651], [5.412, 5.75, 18.88], [0.825, 8.113, 17.555], [0.95, -0.024, 15.053], [9.886, 4.677, 16.188], [3.874, 7.062, 17.353], [5.645, 6.756, 13.267], [6.497, 1.606, 14.236], [7.394, 0.752, 16.299], [2.09, 3.43, 15.05], [9.552, 5.139, 12.932], [1.503, 6.828, 15.358], [5.029, -0.027, 14.072], [8.382, 3.904, 16.386], [7.662, 0.982, 20.021], [2.963, 5.438, 14.729], [7.552, 8.046, 15.56], [7.375, 6.838, 14.264], [4.996, 9.583, 18.932], [8.005, 5.368, 13.598], [4.809, 9.088, 16.928], [8.377, 2.01, 12.463], [10.613, 2.795, 18.997]]}, "run_times": ["melt and quench of 2 cells with the learned potential PET-MAD, 64 runs (164 atoms): 1,995 to 9,779 s each on 4 vCPUs (AMD EPYC, Intel Xeon).", "r²SCAN relaxation, 128 runs (164 atoms): 112 to 1,323 s each on 16 vCPUs (AMD EPYC, Intel Xeon).", "HSE06 single point, 4 runs (164 atoms): 465 to 847 s each on 16 vCPUs (AMD EPYC, Intel Xeon)."]}